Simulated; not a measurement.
{"formula": "NaCuSnS3", "space_group": "P2_1/m", "property": "Bader charges", "method": {"name": "r²SCAN, with Bader's analysis of the density", "program": "our DFT code", "known_error": "In our tests on over 100 crystals, our DFT code's and VASP's mean charges of an element differed by 0.01 e in the median, and by about 0.3 e at most, in perchlorates, where our DFT code's match a calculation with all the electrons."}, "notes": ["Sites are numbered by element in the order of the structure's list, and are given only where an element's atoms differ by 0.05 e or more.", "A Bader charge is not an oxidation state: in a salt it's usually smaller, and in an alloy it also counts how the atoms share the space.", "Our own script averages the atoms' charges, and gives any maximum of the density on a bond between two like atoms of a non-metal or metalloid to those atoms.", "The values leave out spin–orbit coupling.", "The remaining notes are on the crystal's structure and ground state.", "r²SCAN puts Cu's and Ag's filled d levels too high, so such a compound's gap is typically 0.6 to 1.1 eV too narrow, and can close."], "values": {"mean_charges_e": {"Na": 0.87, "Cu": 0.5, "Sn": 1.64, "S": -1.0}, "charges_of_unlike_sites_e": {"S1": -1.01, "S2": -0.93, "S3": -1.07}, "mean_basin_volumes_Å3": {"Na": 9.8, "Cu": 13.3, "Sn": 15.1, "S": 30.2}}, "structure": {"cell": {"a": 7.217, "b": 3.809, "c": 9.841, "beta": 107.71}, "sites": [["Na", "2e", 0.165, 0.25, 0.1901], ["Cu", "2e", 0.903, 0.25, 0.4381], ["Sn", "2e", 0.3612, 0.25, 0.8263], ["S", "2e", 0.0065, 0.25, 0.681], ["S", "2e", 0.5704, 0.25, 0.325], ["S", "2e", 0.7119, 0.25, 1.0007]], "relaxed_in": "r²SCAN", "starting_structure": "a calculated one from the Alexandria database"}, "ground_state": {"method": "r²SCAN", "program": "our DFT code", "energy_above_hull_meV_per_atom": 49, "magnetic_order": "none"}, "run_times": {"this_property": ["Our DFT code, r²SCAN single point with Bader charges (12 atoms, 140 k-points): 32 s on 4 vCPUs (Intel Xeon)."]}}